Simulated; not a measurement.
{"formula": "C19H16AuClN2", "space_group": "Cc", "property": "spin–orbit splittings at the band edges", "method": {"name": "r²SCAN with spin–orbit coupling", "program": "dft", "known_error": "In our tests on 11 semiconductors with no atom heavier than tellurium, r²SCAN's split-off energies were typically 5% under the measured ones (in Carrier and Wei, arXiv:cond-mat/0403409), while its gaps are usually too narrow, and its spin splittings have had only one test against measurement (Sakano et al., arXiv:1205.3005)."}, "notes": ["The bands, and so the gap, were made self-consistent with spin–orbit coupling, with no atom moved.", "Coordinates of k are in the reciprocal axes of the conventional cell.", "The remaining notes are on the crystal's structure and ground state.", "In a crystal of molecules, the gap in r²SCAN+rVV10 was typically 35 to 45% narrower than by G₀W₀ in our tests."], "values": {"r²SCAN_gap_without_the_coupling_eV": 3.04, "r²SCAN_gap_with_the_coupling_eV": 3.02, "valence_top_at": "near k = (0, 0.17, 0)", "conduction_bottom_at": "zone-boundary point k = (0, 1, 0)", "valence_spin_splitting_meV": 9, "valence_spin_splitting_coefficient_α_eV_Å": 0.08, "conduction_spin_splitting_meV": 0, "conduction_spin_splitting_coefficient_α_eV_Å": "under 0.05"}, "structure": {"cell": {"a": 9.991, "b": 18.392, "c": 8.828, "beta": 99.62}, "sites": [["N", "4a", -0.0019, 0.1558, 0.0059], ["N", "4a", 0.0287, 0.1797, 0.2475], ["H", "4a", 0.0192, 0.2039, 0.7984], ["H", "4a", 0.0688, 0.253, 0.4311], ["H", "4a", 0.0492, 0.1609, 0.4828], ["H", "4a", 0.0757, 0.4835, 0.0318], ["H", "4a", 0.1372, 0.0458, 0.5227], ["H", "4a", 0.1331, 0.3565, 0.9662], ["H", "4a", 0.1995, 0.1884, 0.4151], ["H", "4a", 0.2161, 0.7932, 0.2164], ["H", "4a", 0.2224, 0.4508, 0.7362], ["H", "4a", 0.2789, 0.3463, 0.4662], ["H", "4a", 0.3193, 0.3168, 0.7769], ["H", "4a", 0.335, 0.0415, 0.4043], ["H", "4a", 0.338, 0.2977, 0.1127], ["H", "4a", 0.3996, 0.4499, 0.9524], ["H", "4a", 0.4365, 0.1528, 0.6802], ["H", "4a", 0.4959, 0.0282, 0.7778], ["Au", "4a", 0.2962, 0.1616, 0.1447], ["C", "4a", 0.0183, 0.1484, 0.8434], ["C", "4a", 0.0892, 0.0048, 0.4429], ["C", "4a", 0.0966, 0.1666, 0.1297], ["C", "4a", 0.0904, 0.1968, 0.4038], ["C", "4a", 0.1505, 0.1129, 0.8262], ["C", "4a", 0.1661, 0.4571, 0.0923], ["C", "4a", 0.182, 0.0415, 0.8776], ["C", "4a", 0.1983, 0.3862, 0.0559], ["C", "4a", 0.2425, 0.1519, 0.755], ["C", "4a", 0.2492, 0.4944, 0.2079], ["C", "4a", 0.3094, 0.0131, 0.8624], ["C", "4a", 0.3144, 0.3539, 0.1365], ["C", "4a", 0.3658, 0.1218, 0.7355], ["C", "4a", 0.3686, 0.4632, 0.2879], ["C", "4a", 0.371, 0.3381, 0.5467], ["C", "4a", 0.3995, 0.0521, 0.7909], ["C", "4a", 0.3907, 0.3235, 0.6991], ["C", "4a", 0.3994, 0.3911, 0.252], ["C", "4a", 0.453, 0.4929, 0.9029], ["Cl", "4a", 0.0293, 0.3435, 0.6664]], "relaxed_in": "r²SCAN+rVV10", "starting_structure": "a measured one from the Crystallography Open Database"}, "ground_state": {"method": "r²SCAN+rVV10", "program": "dft", "energy_above_hull_meV_per_atom": 210, "magnetic_order": "none"}, "notes_on_the_results": {"notes": ["Without the coupling, neither edge is a threefold level that lies clear of the other bands, so no split-off energy is given.", "Spins at the valence edge: the band's two branches lie 8.7 meV apart. The edge lies 0.057 Å⁻¹ from Γ, where time reversal makes them meet, and 2.1 meV higher than the band there. Near Γ they part by 2αk, with a linear coefficient α of 0.08 eV Å along [0 1 0] and next to nothing across it. The spins keep mostly to one axis, roughly along [0 0 1]. Their component along it makes up 95% of their squared length, with each direction of k weighted by its splitting squared. Rashba's pattern makes up 66% of the spins' squared length, with the same weights.", "Spins at the conduction edge: the band's two branches lie within 1 meV of each other. Near the zone-boundary point k = (0, 1, 0) they have no splitting that is linear in k, or one with a coefficient under 0.05 eV Å. The fit gives about 0.006, which is too small to be resolved here."]}, "run_times": {"this_property": ["r²SCAN single point, 2 runs (78 atoms): 8 s (12 k-points) and 26 s (60 k-points) on 16 vCPUs (AMD EPYC).", "r²SCAN single point with band energies, 2 runs (78 atoms, 12 k-points): 29 s (bands at 10 k-points) and 1.9 min (bands at 45 k-points) on 16 vCPUs (Intel Xeon).", "r²SCAN+SOC single point with band energies (78 atoms, 12 k-points, with a search for the band edges over many further k-points): 4.6 min on 16 vCPUs (Intel Xeon).", "Together these used 2.0 vCPU-hours."]}}